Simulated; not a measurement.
{"title": "an adsorbed MoO₂ taking O from the terrace, and leaving as MoO₃, on Mo(110) with 4 O on the cell's terrace", "sort": "a metal adatom's uptake of a ligand, and its desorption", "process": "chemical etching, by neutral molecules or atoms in a vacuum, with no ions, light or solvent", "equation": "*MoO₂ + *O → MoO₃(g)", "notation": "A star marks an atom or group that is bound to the metal, and (g) one molecule in the gas. The adatom is written with every ligand that touches it, whether or not that also touches the terrace.", "surface": "Mo(110), with one Mo adatom as *MoO₂, and 4 further O on the terrace in each cell (3.6 per nm²). A learned potential relaxed 240 arrangements, and DFT 3 of the lowest that have just those ligands on the adatom, a further O near it and a whole terrace. The lowest that kept those ligands and the terrace in DFT is used, and another form may be lower.", "series": [{"series": "A metal's adatom takes a ligand from the terrace and desorbs (the element that it takes: O; the atoms of that element that it already has: 2; its other ligands, which are O atoms: 0; the atoms of that element on the cell's terrace: 4)", "what_changes": "the metal and its face", "here": "Mo on Mo(110)"}, {"series": "A metal's adatom takes a ligand from the terrace and desorbs (the metal and its face: Mo on Mo(110); the atoms of that element that it already has: 2; its other ligands, which are O atoms: 0; the atoms of that element on the cell's terrace: 4)", "what_changes": "the element that it takes", "here": "O"}, {"series": "A metal's adatom takes a ligand from the terrace and desorbs (the metal and its face: Mo on Mo(110); the element that it takes: O; its other ligands, which are O atoms: 0; the atoms of that element on the cell's terrace: 4)", "what_changes": "the atoms of that element that it already has", "here": 2}, {"series": "A metal's adatom takes a ligand from the terrace and desorbs (the metal and its face: Mo on Mo(110); the element that it takes: O; the atoms of that element that it already has: 2; its other ligands, which are O atoms: 0)", "what_changes": "the atoms of that element on the cell's terrace", "here": 4}], "method": {"slab": "The slab was cut from the bulk crystal, with 4 atomic layers. The lowest 2 are held at the bulk's places. For this record DFT relaxed all but the 32 held atoms of the slab's 71 (Mo₆₅O₆), in a periodic cell of 10.89 by 10.89 Å at 109° (1.12 nm²) that is 20 Å high.", "dft": "Plane-wave PAW DFT, with a cutoff of 540 eV (around which the plane waves fade out), a 3×3 mesh of k-points centred on Γ, Gaussian smearing of 0.2 eV and a dipole correction. Each gas is one molecule in a box, at the same cutoff. Structures were converged on r²SCAN+rVV10's own forces, to 0.03 eV/Å unless a doubt says otherwise, by our optimiser, in which a learned potential only chooses the next point. Each energy is then a single point with a search for lower electronic states, magnetic ones included. The values in rev-vdW-DF2 and RPBE are such single points on r²SCAN+rVV10's structures, and not those methods' own minima or saddles. RPBE has no dispersion term, so can put a state that dispersion binds, as it does a large adsorbed molecule, far too high.", "search": "Paths were searched with the potential PET-MAD (PET-MAD-S 1.6, learned from r²SCAN without spin), with D3(BJ) added. From 2 choices of reacting atoms it relaxed 436 poses with the bonds half made, tried to climb from 10 of them to saddles, and drove the bonds from 40 other starts, and found 14 paths, repeats included. The choices were of these sorts: with O pulled along the terrace; with O pulled off the terrace. 3 of the lowest paths were then tried in DFT. The record gives the lowest, preferring those without side reactions. Each saddle has a negative curvature in DFT, and was followed down on both sides. A lower path, or another reaction altogether, may exist. Beside those counts, a second search from 43 new starts, with another learned potential, offered DFT two further paths. The path that is given came from it. A further search with the first potential set a terrace's O down all around the group, and pulled it in from 3 places where it came to rest. That gave no path, or none that looked clearly better, for DFT to follow. Lastly, a learned potential tried 261 hops, turns and uptakes, in search of a lower route, with any minima that the terrace's symmetry or an exchange of like atoms relates taken as one. That gave none that DFT confirmed as clearly lower.", "zero_point_terms": "They are harmonic, from the vibrations of 7 atoms at and around the reacting bonds, with all the others held.", "warnings": "The optimiser's points go through the program's interface for dynamics, which can warn of a trajectory's energy whenever the search jumps to an unrelated structure. A real change of electronic state at a given structure shows against its single point, and is then listed as a doubt."}, "known_errors": ["This sort of step hasn't been checked against measurements. In a related check of 14 measured bonds of H, O, Cl and I atoms to metals, r²SCAN+rVV10 overbound by a mean 12% (28% in the four with a halogen), where RPBE erred by 5%.", "In 25 such steps whose site and path were searched again, from other seeds and harder, the barrier moved by a mean 0.09 eV (16%). It fell by 0.1 to 0.2 eV in four, and rose by 0.1 to 0.5 eV in six. ", "Energies are electronic ones, extrapolated to no smearing, with no zero-point, thermal or entropy terms and no spin–orbit coupling. They hold for this slab and coverage, and the slab's size wasn't varied for this case.", "The adatom stands for one that a step edge, an ion or earlier etching has supplied, and the cost of making it isn't included. Real metals often etch through a thicker reacted layer, or as dimers and trimers, which weren't calculated."], "doubts": ["Some of these results are doubtful; see the notes after them."], "reacting_bonds": {"mechanism_searched": "The adatom binds one more O, which may also stay bound to the terrace. The path ends at the adsorbed MoO₃, if that has a minimum, and the desorption is then given only as an energy.", "bonds_to_form": ["Mo65–O68"], "bonds_free_to_break_or_stay": ["Mo52–O68", "Mo53–O68"]}, "outcome": "Two saddles were found on the path. The step's largest rise is from the surface before the step to the products apart. At the path's end the new ligand is on 3 terrace atoms.", "values": [{"quantity": "barrier", "definition": "The energy of saddle 2 less that of the surface before the step. It's the path's largest rise from a minimum to a later saddle.", "eV": {"r²SCAN+rVV10": 1.4, "rev-vdW-DF2": 1.3, "RPBE": 1.34}, "agreement": "The slab's 2 methods with dispersion span 0.10 eV, or 7% of r²SCAN+rVV10's value.", "zero_point_term_to_add_eV": {"r²SCAN+rVV10": -0.03}}, {"quantity": "reverse barrier", "definition": "The energy of saddle 2 less that of the path's end. It's the largest such rise on the way back from the path's end, from a minimum that has the new bond, and before any clearly lower one that lacks it.", "eV": {"r²SCAN+rVV10": 0.37, "rev-vdW-DF2": 0.31, "RPBE": 0.31}, "agreement": "The slab's 2 methods with dispersion span 0.06 eV, or 16% of r²SCAN+rVV10's value.", "zero_point_term_to_add_eV": {"r²SCAN+rVV10": -0.02}}, {"quantity": "largest rise", "definition": "Each method's own largest rise from one state to a later one, between the reactants and the products, among the states that it calculated. In r²SCAN+rVV10 it's from the surface before the step to the products apart.", "eV": {"r²SCAN+rVV10": 7.55, "rev-vdW-DF2": 6.86, "RPBE": 4.99}, "agreement": "The slab's 2 methods with dispersion span 0.69 eV, or 9% of r²SCAN+rVV10's value.", "zero_point_term_to_add_eV": {"r²SCAN+rVV10": -0.01}}, {"quantity": "reaction energy", "definition": "The energy of the products apart less that of the surface before the step. It's negative where the step releases energy. The surface after is the lowest of 3 relaxed forms.", "eV": {"r²SCAN+rVV10": 7.55, "rev-vdW-DF2": 6.86, "RPBE": 4.99}, "agreement": "The slab's 2 methods with dispersion agree on the sign, and span 0.69 eV, or 9% of r²SCAN+rVV10's value. RPBE, without dispersion, has the same sign as r²SCAN+rVV10.", "zero_point_term_to_add_eV": {"r²SCAN+rVV10": -0.01}}, {"quantity": "reaction energy before anything leaves", "definition": "The energy of the path's end less that of the surface before the step. The path's end may not be the adsorbed product's lowest form.", "eV": {"r²SCAN+rVV10": 1.03, "rev-vdW-DF2": 0.99, "RPBE": 1.03}, "agreement": "The slab's 2 methods with dispersion agree on the sign, and span 0.04 eV, or 4% of r²SCAN+rVV10's value. RPBE, without dispersion, has the same sign as r²SCAN+rVV10.", "zero_point_term_to_add_eV": {"r²SCAN+rVV10": -0.01}}, {"quantity": "desorption energy of what leaves", "definition": "The energy of the products apart less that of the path's end. It includes the surface's relaxation afterwards, and no barrier to it was searched for. The path's end may not be the adsorbed product's lowest form.", "eV": {"r²SCAN+rVV10": 6.52, "rev-vdW-DF2": 5.87, "RPBE": 3.96}, "agreement": "The slab's 2 methods with dispersion agree on the sign, and span 0.65 eV, or 10% of r²SCAN+rVV10's value. RPBE, without dispersion, has the same sign as r²SCAN+rVV10.", "zero_point_term_to_add_eV": {"r²SCAN+rVV10": 0.0}}, {"quantity": "reaction energy to the lowest adsorbed product found", "definition": "The energy of the lowest adsorbed product of a separate search, to which no path was calculated, less that of the surface before the step. In it the adatom is on 4 terrace atoms, and has O at 1.81 Å (on 1 terrace atom), O at 2.21 Å (on 3 terrace atoms) and O at 2.21 Å (on 3 terrace atoms).", "eV": {"r²SCAN+rVV10": 0.71, "rev-vdW-DF2": 0.65, "RPBE": 0.5}, "agreement": "The slab's 2 methods with dispersion agree on the sign, and span 0.06 eV, or 8% of r²SCAN+rVV10's value. RPBE, without dispersion, has the same sign as r²SCAN+rVV10."}, {"quantity": "desorption energy from the lowest adsorbed product found", "definition": "The energy of the products apart less that of this adsorbed product. No barrier to it was searched for.", "eV": {"r²SCAN+rVV10": 6.83, "rev-vdW-DF2": 6.21, "RPBE": 4.48}, "agreement": "The slab's 2 methods with dispersion agree on the sign, and span 0.62 eV, or 9% of r²SCAN+rVV10's value. RPBE, without dispersion, has the same sign as r²SCAN+rVV10."}], "rate_constants": {"about": "log₁₀ of rates in s⁻¹ over one saddle at one site, by harmonic transition-state theory. Each takes its method's energies, and r²SCAN+rVV10's quantum vibrations of the atoms that the zero-point terms cover, with those under 50 cm⁻¹ raised to that. The spread is that of the methods with dispersion. It isn't the whole error, since tunnelling, other paths, anharmonic motion and the other atoms' entropy are left out. None is given where a barrier is too low for the theory, or from a molecule that the method binds by under 3kT. They haven't been checked against measurements, and aren't rates of growth or etching.", "tables": [{"of": "From the surface before the step over saddle 2. The products lie above this saddle, so the whole step can be far slower.", "rates": [{"celsius": 25, "log10_per_second": {"r²SCAN+rVV10": -10.2, "rev-vdW-DF2": -8.5, "RPBE": -9.2}, "spread_in_decades": 1.7}, {"celsius": 250, "log10_per_second": {"r²SCAN+rVV10": -0.1, "rev-vdW-DF2": 0.8, "RPBE": 0.5}, "spread_in_decades": 0.9}, {"celsius": 600, "log10_per_second": {"r²SCAN+rVV10": 5.2, "rev-vdW-DF2": 5.8, "RPBE": 5.6}, "spread_in_decades": 0.6}]}, {"of": "Backwards from the path's end over saddle 2.", "rates": [{"celsius": 25, "log10_per_second": {"r²SCAN+rVV10": 6.9, "rev-vdW-DF2": 7.8, "RPBE": 7.8}, "spread_in_decades": 0.9}, {"celsius": 250, "log10_per_second": {"r²SCAN+rVV10": 9.5, "rev-vdW-DF2": 10.1, "RPBE": 10.1}, "spread_in_decades": 0.6}, {"celsius": 600, "log10_per_second": {"r²SCAN+rVV10": 10.9, "rev-vdW-DF2": 11.3, "RPBE": 11.3}, "spread_in_decades": 0.4}]}]}, "notes": ["In the surface after the step the other adsorbed O atoms are in the lowest arrangement that was relaxed for this record, so the energies to the gas include their rearranging.", "rev-vdW-DF2's values are less sure, since the program warned of the surface before the step, saddle 1, intermediate 1, saddle 2 and the path's end (density in vacuum).", "RPBE's values are less sure, since the program warned of the surface before the step, saddle 1, intermediate 1, saddle 2 and the path's end (density in vacuum)."], "states": {"about": "All of these are r²SCAN+rVV10's, unless a key names another method. An atom's number is its place in the cell, and a bonded neighbour is any atom within about 1.3 times the sum of the covalent radii, which at a saddle can be a mere contact. Energies count from the surface before the step, with any arriving gas far away. An imaginary wavenumber is from DFT's curvature along a direction that the optimiser's model gave, so its size is a lower limit. Where a molecule has no bound empty level, its LUMO is a state of its box. A d band's centre is taken from 10 eV below the Fermi level to 5 eV above. The dipole is the whole cell's, and is positive where its positive end is on top.", "in_order": [{"state": "the surface before the step", "is": "a minimum", "energy_eV": 0.0, "lengths_Å": {"Mo65–O68": 3.93, "Mo52–O68": 2.02, "Mo53–O68": 2.08}, "bonded_neighbours_Å": {"Mo52": "O68 2.02, 10 Mo at 2.60 to 3.19", "Mo53": "O68 2.08, 10 Mo at 2.63 to 3.19", "Mo65": "O66 2.18, O67 2.20, Mo50 2.43, Mo61 2.44, Mo49 2.64, Mo62 2.69", "O68": "Mo52 2.02, Mo49 2.03, Mo53 2.08"}, "bader_charges_e": {"Mo52": 0.28, "Mo53": 0.23, "Mo65": 0.48, "O68": -1.13}, "work_function_eV": 4.33, "d_band_centres_from_the_fermi_level_eV": {"Mo52": -0.49, "Mo53": -0.41, "Mo65": -0.16}, "dipole_e_Å": 0.28}, {"state": "the path's start", "is": "a minimum", "energy_eV": 0.0, "lengths_Å": {"Mo65–O68": 3.93, "Mo52–O68": 2.02, "Mo53–O68": 2.08}}, {"state": "saddle 1", "is": "a saddle", "energy_eV": 1.0, "lengths_Å": {"Mo65–O68": 3.45, "Mo52–O68": 1.91, "Mo53–O68": 3.4}, "angles_deg": {"Mo52–O68–Mo65": 135, "Mo53–O68–Mo65": 99}, "imaginary_wavenumber_per_cm": 196, "bonded_neighbours_Å": {"Mo52": "O68 1.91, 10 Mo at 2.64 to 3.26", "Mo53": "10 Mo at 2.58 to 3.26", "Mo65": "O66 2.19, O67 2.20, Mo50 2.41, Mo61 2.43, Mo49 2.67, Mo62 2.70", "O68": "Mo52 1.91, Mo49 1.98"}, "bader_charges_e": {"Mo52": 0.41, "Mo53": -0.09, "Mo65": 0.51, "O68": -1.05}, "work_function_eV": 4.41, "dipole_e_Å": 0.23}, {"state": "intermediate 1", "is": "a minimum", "energy_eV": 0.58, "lengths_Å": {"Mo65–O68": 3.42, "Mo52–O68": 2.0, "Mo53–O68": 3.81}, "bonded_neighbours_Å": {"Mo52": "O68 2.00, 10 Mo at 2.62 to 3.21", "Mo53": "10 Mo at 2.61 to 3.18", "Mo65": "O66 2.19, O67 2.20, Mo50 2.41, Mo61 2.42, Mo62 2.70, Mo49 2.72", "O68": "Mo52 2.00, Mo49 2.03, Mo64 2.03"}, "bader_charges_e": {"Mo52": 0.32, "Mo53": -0.08, "Mo65": 0.49, "O68": -1.11}, "work_function_eV": 4.32, "dipole_e_Å": 0.29, "other_bonds_since_the_reactants": "Mo64–O68 formed"}, {"state": "saddle 2", "is": "a saddle", "energy_eV": 1.4, "lengths_Å": {"Mo65–O68": 2.65, "Mo52–O68": 2.57, "Mo53–O68": 4.32}, "angles_deg": {"Mo52–O68–Mo65": 137, "Mo53–O68–Mo65": 91}, "imaginary_wavenumber_per_cm": 185, "bonded_neighbours_Å": {"Mo52": "10 Mo at 2.64 to 3.23", "Mo53": "10 Mo at 2.60 to 3.20", "Mo65": "O67 2.18, O66 2.20, Mo50 2.42, Mo61 2.46, Mo62 2.60, Mo49 2.70", "O68": "Mo64 2.05, Mo49 2.09, Mo61 2.23"}, "bader_charges_e": {"Mo52": 0.07, "Mo53": -0.09, "Mo65": 0.62, "O68": -1.15}, "work_function_eV": 4.38, "dipole_e_Å": 0.25, "other_bonds_since_the_reactants": "Mo61–O68 and Mo64–O68 formed"}, {"state": "the path's end", "is": "a minimum", "energy_eV": 1.03, "lengths_Å": {"Mo65–O68": 2.16, "Mo52–O68": 3.27, "Mo53–O68": 4.64}, "bonded_neighbours_Å": {"Mo52": "10 Mo at 2.61 to 3.16", "Mo53": "10 Mo at 2.61 to 3.16", "Mo65": "O68 2.16, O66 2.20, O67 2.20, Mo61 2.44, Mo50 2.45, Mo62 2.65, Mo49 2.70", "O68": "Mo61 2.10, Mo49 2.15, Mo64 2.15, Mo65 2.16"}, "bader_charges_e": {"Mo52": -0.03, "Mo53": -0.09, "Mo65": 0.8, "O68": -1.14}, "work_function_eV": 4.41, "dipole_e_Å": 0.23, "other_bonds_since_the_reactants": "Mo61–O68 and Mo64–O68 formed"}, {"state": "the surface after the step", "is": "a minimum", "bonded_neighbours_Å": {"Mo52": "O69 2.03, 10 Mo at 2.59 to 3.18", "Mo53": "O70 2.03, 10 Mo at 2.59 to 3.18"}, "bader_charges_e": {"Mo52": 0.33, "Mo53": 0.33}, "work_function_eV": 4.74, "dipole_e_Å": 0.05}, {"state": "the leaving gas", "is": "a molecule of MoO₃", "lengths_Å": {"Mo65–O68": 1.7}, "bonded_neighbours_Å": {"Mo65": "O66 1.70, O68 1.70, O67 1.70", "O68": "Mo65 1.70"}, "bader_charges_e": {"Mo65": 2.48, "O68": -0.83}, "homo_lumo_gap_eV": {"r²SCAN+rVV10": 2.61}}]}, "structures": {"about": "Positions in Å of the reacting groups and the atoms that hold them, with the vacuum along +z. The minima and saddles are r²SCAN+rVV10's. The slab is periodic in its plane, so two bonded atoms may be printed a cell apart.", "the path's start": "Mo49 3.58 5.17 12.79; Mo50 2.72 7.81 12.56; Mo52 4.44 2.60 12.67; Mo53 6.49 5.05 12.64; Mo54 5.41 7.68 12.70; Mo57 -1.78 5.19 12.71; Mo61 0.93 5.02 12.56; Mo62 0.10 7.65 12.70; Mo64 1.84 2.56 12.66; Mo65 1.84 6.42 14.34; O66 -0.27 6.01 14.00; O67 3.97 6.88 14.00; O68 5.02 4.17 13.81", "saddle 1": "Mo49 3.57 5.13 12.82; Mo50 2.73 7.79 12.56; Mo52 4.45 2.56 12.67; Mo53 6.50 5.09 12.56; Mo54 5.40 7.68 12.71; Mo57 -1.77 5.18 12.70; Mo61 0.93 5.06 12.56; Mo62 0.09 7.68 12.68; Mo64 1.80 2.55 12.65; Mo65 1.82 6.45 14.35; O66 -0.30 6.04 13.99; O67 3.95 6.86 14.02; O68 3.84 3.66 14.11", "saddle 2": "Mo49 3.67 5.25 12.71; Mo50 2.75 7.86 12.55; Mo52 4.40 2.67 12.62; Mo53 6.48 5.10 12.57; Mo54 5.44 7.70 12.70; Mo57 -1.73 5.16 12.72; Mo61 0.97 4.95 12.59; Mo62 0.16 7.60 12.74; Mo64 1.77 2.41 12.66; Mo65 1.87 6.45 14.31; O66 -0.25 5.96 14.03; O67 3.98 6.91 14.00; O68 2.51 3.93 13.83", "the path's end": "Mo49 3.63 5.10 12.76; Mo50 2.74 7.81 12.54; Mo52 4.51 2.57 12.56; Mo53 6.45 5.07 12.57; Mo54 5.42 7.68 12.71; Mo57 -1.77 5.18 12.69; Mo61 0.86 5.03 12.54; Mo62 0.12 7.62 12.73; Mo64 1.88 2.56 12.73; Mo65 1.84 6.38 14.32; O66 -0.30 6.00 14.03; O67 3.97 6.84 13.99; O68 2.12 4.26 14.03"}, "notes_on_the_results": {"doubts": ["The program warned of the electronic state or energy of the lowest adsorbed product (density in vacuum).", "Another proposed path, which might be lower, came to nothing in DFT. It reacted in another way first."]}, "run_times": ["search for an adatom's site with the learned potential PET-MAD and D3(BJ), 2 runs (71 atoms): 295 to 396 s each on 16 vCPUs (AMD EPYC, Intel Xeon).", "r²SCAN+rVV10 relaxation, with the learned potential PET-MAD choosing the steps, 10 runs (67 to 71 atoms): 140 to 276 s each on 16 vCPUs (AMD EPYC, Intel Xeon).", "r²SCAN+rVV10 single point, with a search for lower electronic states, 15 runs (67 to 71 atoms): 522 to 936 s each on 16 vCPUs (AMD EPYC, Intel Xeon).", "r²SCAN+rVV10 relaxations of a molecule in the DFT code, from several shapes and spins (4 atoms): 164 s on 8 vCPUs (AMD EPYC).", "starts for a second search with the learned potential PET-MAD and D3(BJ), 2 runs (71 atoms): 230 to 389 s each on 8 vCPUs (AMD EPYC).", "searches for saddles and their ends with a learned potential, and not DFT, 7 runs (71 atoms): 31 to 87 s each on one shared H100.", "single points on a second search's paths with the learned potential PET-MAD and D3(BJ), 2 runs (71 atoms): 76 to 83 s each on 4 vCPUs (AMD EPYC, Intel Xeon).", "search for the step's paths with the learned potential PET-MAD and D3(BJ), 2 runs (71 atoms): 1,586 to 2,496 s each on 16 vCPUs (AMD EPYC).", "r²SCAN+rVV10 search for saddles and their ends in the DFT code, with the learned potential PET-MAD choosing the steps (71 atoms): 4,979 s on 16 vCPUs (AMD EPYC).", "relaxations with the learned potential PET-MAD and D3(BJ) (67 atoms): 262 s on 8 vCPUs (AMD EPYC).", "r²SCAN+rVV10 relaxation of a molecule in the DFT code, with the learned potential PET-MAD choosing the steps, 2 runs (4 atoms): 23 to 28 s each on 8 vCPUs (AMD EPYC).", "r²SCAN+rVV10 single point of a molecule in the DFT code, with a search for lower electronic states, 2 runs (4 atoms): 46 to 49 s each on 8 vCPUs (AMD EPYC).", "rev-vdW-DF2 single point of a molecule in the DFT code, with a search for lower electronic states (4 atoms): 17 s on 8 vCPUs (AMD EPYC).", "RPBE single point of a molecule in the DFT code, with a search for lower electronic states (4 atoms): 14 s on 8 vCPUs (AMD EPYC).", "rev-vdW-DF2 single point, with a search for lower electronic states, 3 runs (71 atoms): 286 to 373 s each on 16 vCPUs (AMD EPYC).", "RPBE single point, with a search for lower electronic states, 3 runs (71 atoms): 267 to 316 s each on 16 vCPUs (AMD EPYC, Intel Xeon).", "rev-vdW-DF2 single points on 4 structures in the DFT code, with a search for lower electronic states (71 atoms): 1,667 s on 16 vCPUs (AMD EPYC).", "RPBE single points on 4 structures in the DFT code, with a search for lower electronic states (71 atoms): 1,476 s on 16 vCPUs (AMD EPYC).", "r²SCAN+rVV10 force constants by finite differences in the DFT code, 6 runs (67 to 71 atoms): 680 to 1,517 s each on 16 vCPUs (AMD EPYC).", "r²SCAN+rVV10 force constants by finite differences in the DFT code (4 atoms): 94 s on 8 vCPUs (AMD EPYC).", "search for paths from an adatom's other sides with the learned potential PET-MAD and D3(BJ) (71 atoms): 857 s on 16 vCPUs (Intel Xeon).", "relaxations with a learned potential, and not DFT (71 atoms): 1 s on one shared H100.", "r²SCAN+rVV10 rough relaxation of a proposed saddle across its mode in the DFT code, with the learned potential PET-MAD choosing the steps (71 atoms): 140 s on 16 vCPUs (AMD EPYC 9755)."]}